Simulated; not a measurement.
{"formula": "BiNbO4", "space_group": "Pnna", "property": "Bader charges", "method": {"name": "r²SCAN, with Bader's analysis of the density", "program": "our DFT code", "known_error": "In our tests on over 100 crystals, our DFT code's and VASP's mean charges of an element differed by 0.01 e in the median, and by about 0.3 e at most, in perchlorates, where our DFT code's match a calculation with all the electrons."}, "notes": ["A Bader charge is not an oxidation state: in a salt it's usually smaller, and in an alloy it also counts how the atoms share the space.", "Our own script averages the atoms' charges, and gives any maximum of the density on a bond between two like atoms of a non-metal or metalloid to those atoms.", "The values leave out spin–orbit coupling.", "The remaining notes are on the crystal's structure and ground state.", "With spin–orbit coupling a gap in r²SCAN is usually too narrow, so it needn't be nearer the real one than the gap without."], "structure": {"cell": {"a": 5.709, "b": 11.725, "c": 5.017}, "sites": [["Bi", "4c", 0.25, 0, 0.2183], ["Nb", "4d", 0.6514, 0.25, 0.25], ["O", "8e", 0.0826, 0.0985, 0.914], ["O", "8e", 0.1426, 0.6943, 0.0041]], "relaxed_in": "r²SCAN", "starting_structure": "a measured one from the Crystallography Open Database"}, "values": {"mean_charges_e": {"Bi": 2.0, "Nb": 2.88, "O": -1.22}, "mean_basin_volumes_Å3": {"Bi": 19.8, "Nb": 9.2, "O": 13.8}}, "ground_state": {"method": "r²SCAN", "program": "our DFT code", "energy_above_hull_meV_per_atom": 0, "magnetic_order": "none"}, "notes_on_the_results": {"notes": ["The remaining notes are on the crystal's structure and ground state.", "Without spin–orbit coupling, a wide gap in r²SCAN of an oxide of Bi is typically within about 10% of the measured edge of absorption."]}, "run_times": {"this_property": ["Our DFT code, r²SCAN single point with Bader charges (24 atoms, 120 k-points): 10 s on 16 vCPUs (AMD EPYC)."]}}